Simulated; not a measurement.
{"title": "On α-cristobalite SiO₂(101) with 4.9 F per nm², SiCl₂(CH₃)₂ hands one Cl to one Si atom, and leaves with one of the surface's halogen atoms", "sort": "barrier of a ligand exchange", "process": "A model of a step in thermal atomic layer etching. Materials and reagents are varied systematically, so this pair needn't be a known or workable etch.", "equation": "F* + SiCl₂(CH₃)₂ → Cl* + SiFCl(CH₃)₂", "notation": "A star marks what is bound to the surface. Each gas is the one written molecule, though some would condense or form dimers, as those of Al and Ga do strongly.", "surface": "α-cristobalite SiO₂(101) with 4.9 F per nm². The reacting atom is one of the top Si atoms, chosen for its bonds to F. It starts with 3 O and 1 F as neighbours, of which 1 F is terminal. Only paths that hand the ligand to that atom were searched.", "series": [{"series": "On fluorides and fluorinated surfaces, SiCl₂(CH₃)₂ hands one Cl to a metal atom, and leaves with one of the surface's halogen atoms", "what_changes": "the surface", "here": "α-cristobalite SiO₂(101) with 4.9 F per nm²"}, {"series": "On α-cristobalite SiO₂(101) with 4.9 F per nm², a reagent hands one Cl to one Si atom, and leaves with one of the surface's halogen atoms", "what_changes": "the reagent", "here": "SiCl₂(CH₃)₂"}, {"series": "On α-cristobalite SiO₂(101) with 4.9 F per nm², a compound of Si hands one Cl to one Si atom, and leaves with one of the surface's halogen atoms", "what_changes": "the ligands that stay", "here": "SiCl₂(CH₃)₂"}], "method": {"slab": "The slab was cut from the bulk crystal, with two sheets of tetrahedra. Its lowest layers are held at the bulk's places, and their cut bonds are capped with H. Its top was annealed with the learned potential PET-MAD-S 1.6, and r²SCAN+rVV10 then chose among several forms. For this record DFT relaxed all but the 40 held atoms of the slab's 104 (Si₃₂H₈O₅₆F₈), in a periodic cell of 12.86 by 12.86 Å at 99° (1.63 nm²) that is 25 Å high.", "dft": "Plane-wave PAW DFT, with a cutoff of 570 eV (around which the plane waves fade out), the Γ point alone, Gaussian smearing of 0.02 eV and a dipole correction. Each gas is one molecule in a box, at the same cutoff. Structures were converged on r²SCAN+rVV10's own forces, to 0.03 eV/Å unless a doubt says otherwise, by our optimiser, in which a learned potential only chooses the next point. Each energy is then a single point with a search for lower electronic states, magnetic ones included. The values in HSE06-D3(BJ), rev-vdW-DF2, RPBE and ωB97M-V are such single points on r²SCAN+rVV10's structures, and not those methods' own minima or saddles. RPBE has no dispersion term, so can put a state that dispersion binds, as it does a large adsorbed molecule, far too high.", "search": "Paths were searched with the potential PET-MAD (PET-MAD-S 1.6, learned from r²SCAN without spin), with D3(BJ) added. From 2 choices of reacting atoms it relaxed 224 poses with the bonds half made, tried to climb from 33 of them to saddles, and drove the bonds from 20 other starts, and found 33 paths, repeats included. 5 of the lowest paths were then tried in DFT. The record gives one that runs downhill from the gas if there is one, and otherwise the lowest, preferring those without side reactions. Each saddle has a negative curvature in DFT, and was followed down on both sides. A lower path, or another reaction altogether, may exist. Any barrier between the gas and the path's start wasn't searched for in DFT. Where a path's products lie above its saddle, it was ranked mostly by their energy in the potential. The potential also searched for deeper bound states, from about 30 starts in which the ligand had already passed. By the potential, none was deep enough for its rise to the products to exceed the path's largest.", "clusters": "A value “on a cluster” is the slab's in ωB97M-V, plus the named method's less ωB97M-V's on C2H9Cl2FO3Si2, which is cut from each structure around the reacting atoms, with H on its 3 cut bonds. A gas is its own cluster. Those runs are the DFT code's, all-electron and scalar-relativistic, with the functionals in x2c-TZVPPall with added diffuse functions, and with no counterpoise correction. CCSD(T) is on restricted Hartree–Fock orbitals, with a frozen core and frozen natural orbitals, in x2c-TZVPPall, and MP2 adds the step to x2c-QZVPPall with diffuse functions, without extrapolating. Whatever the cluster leaves out, such as most of a molecule's binding by dispersion, stays the hybrid's. As a test of the cut, the change from r²SCAN+rVV10 to ωB97M-V in the barrier differs by 0.02 eV between cluster and slab, or 1% of that value.", "zero_point_terms": "They are harmonic, from the vibrations of 16 atoms at and around the reacting bonds, with all the others held.", "warnings": "The optimiser's points go through the program's interface for dynamics, which can warn of a trajectory's energy whenever the search jumps to an unrelated structure. A real change of electronic state at a given structure shows against its single point, and is then listed as a doubt."}, "known_errors": ["This sort missed our check against the temperatures at which chlorosilanes begin to exchange Cl for F on fluoride powders, which tests only an order. Over 14 cases, the path's highest point over the free reagent in r²SCAN+rVV10 put 16 of 22 like pairs (73%) in the measured order, where the mark was 75% and chance gives 50%. No other reagent or sort of surface was tested. Si(CH₃)₄, which doesn't react, lay above SiCl₄ on 5 of the 5 fluorides that have both values, where the mark was 5 of 6. No single step's measured barrier was found.", "A search with twice the effort and another seed led DFT to a highest saddle or a product over 0.1 eV lower in 8 of 28 repeated cases (by up to 1.19 eV), and to another sort of outcome in 3. On bare oxides alone, it found a lower one in 4 of 7. A finer k-mesh changed 14 cases' energies by 0.003 eV on average (0.4% of their mean size), and by at most 0.01.", "Molecules and crystals passed our check of the changes between like cases, against measured or tabulated enthalpies, which include the vibrations that these energies lack. r²SCAN+rVV10's mean errors, with their shares of the enthalpies' mean size, were 0.17 eV (5%) for 19 sublimations of halides, 0.10 eV (9%) for 13 gaseous dimers and adducts, 0.31 eV (33%) for 9 gas reactions that each exchange two to four F for Cl (half of it from InF₃ alone) and 0.33 eV (35%) for 4 reactions that form gaseous acetylacetonates. In the first two groups its values mostly lie above the enthalpies. On r²SCAN+rVV10's structures the four shares were 4, 8, 50 and 52% in HSE06-D3(BJ); 11, 10, 39 and 46% in rev-vdW-DF2; 43, 42, 41 and 53% in RPBE; 4, 5, 35 and 24% in ωB97M-V.", "Energies are electronic ones, extrapolated to no smearing, with no zero-point, thermal or entropy terms and no spin–orbit coupling. They hold for this slab and coverage, and the slab's size wasn't varied for this case."], "reacting_bonds": {"site_and_mechanism": "Si goes to a terminal F of the same Si atom", "bonds_to_form": ["Cl107–Si82", "Si105–F102"], "bonds_to_break": ["Si105–Cl107"], "bonds_free_to_break_or_stay": ["F102–Si82"]}, "outcome": "One saddle was found on the path.", "values": [{"quantity": "barrier", "definition": "The energy of the saddle less that of the adsorbed complex. The path itself starts 0.07 eV above the latter, and no barrier between those two was calculated.", "eV": {"r²SCAN+rVV10": 1.92, "CCSD(T) on a cluster": 2.1, "HSE06-D3(BJ)": 1.94, "rev-vdW-DF2": 1.83, "RPBE": 2.09, "ωB97M-V": 1.9}, "agreement": "The slab's 4 methods with dispersion span 0.11 eV, or 6% of r²SCAN+rVV10's value.", "zero_point_term_to_add_eV": {"r²SCAN+rVV10": -0.01}}, {"quantity": "saddle's energy from the gas", "definition": "The energy of the saddle less that of the reactants apart. It's negative where the saddle lies below the gas's level.", "eV": {"r²SCAN+rVV10": 1.51, "CCSD(T) on a cluster": 1.68, "HSE06-D3(BJ)": 1.49, "rev-vdW-DF2": 1.5, "RPBE": 2.32, "ωB97M-V": 1.47}, "agreement": "The slab's 4 methods with dispersion agree on the sign, and span 0.04 eV, or 3% of r²SCAN+rVV10's value. RPBE, without dispersion, has the same sign as r²SCAN+rVV10.", "zero_point_term_to_add_eV": {"r²SCAN+rVV10": 0.01}}, {"quantity": "reverse barrier", "definition": "The energy of the saddle less that of the path's end.", "eV": {"r²SCAN+rVV10": 1.77, "CCSD(T) on a cluster": 1.92, "HSE06-D3(BJ)": 1.79, "rev-vdW-DF2": 1.69, "RPBE": 2.02, "ωB97M-V": 1.75}, "agreement": "The slab's 4 methods with dispersion span 0.10 eV, or 6% of r²SCAN+rVV10's value.", "zero_point_term_to_add_eV": {"r²SCAN+rVV10": 0.0}}, {"quantity": "largest rise", "definition": "Each method's own largest rise from one state to a later one, between the reactants and the products, among the states that it calculated. In r²SCAN+rVV10 it's from the adsorbed complex to the saddle.", "eV": {"r²SCAN+rVV10": 1.92, "CCSD(T) on a cluster": 2.1, "HSE06-D3(BJ)": 1.94, "rev-vdW-DF2": 1.83, "RPBE": 2.32, "ωB97M-V": 1.9}, "agreement": "The slab's 4 methods with dispersion span 0.11 eV, or 6% of r²SCAN+rVV10's value.", "zero_point_term_to_add_eV": {"r²SCAN+rVV10": -0.01}}, {"quantity": "adsorption energy", "definition": "The energy of the adsorbed complex less that of the reactants apart. It's negative where the gas binds, before it reacts. Only places near the reacting sites were searched.", "eV": {"r²SCAN+rVV10": -0.41, "CCSD(T) on a cluster": -0.42, "HSE06-D3(BJ)": -0.45, "rev-vdW-DF2": -0.34, "RPBE": 0.23, "ωB97M-V": -0.43}, "agreement": "The slab's 4 methods with dispersion agree on the sign, and span 0.11 eV, or 27% of r²SCAN+rVV10's value. RPBE, without dispersion, has the opposite sign to r²SCAN+rVV10.", "zero_point_term_to_add_eV": {"r²SCAN+rVV10": 0.02}}, {"quantity": "reaction energy", "definition": "The energy of the products apart less that of the reactants apart. It's negative where the step releases energy. The surface after was relaxed from this path's end, and may not be in its lowest form.", "eV": {"r²SCAN+rVV10": 0.07, "CCSD(T) on a cluster": 0.08, "HSE06-D3(BJ)": 0.05, "rev-vdW-DF2": 0.05, "RPBE": 0.11, "ωB97M-V": 0.05}, "agreement": "The slab's 4 methods with dispersion agree on the sign, and span 0.02 eV. RPBE, without dispersion, has the same sign as r²SCAN+rVV10.", "zero_point_term_to_add_eV": {"r²SCAN+rVV10": -0.01}}, {"quantity": "reaction energy before anything leaves", "definition": "The energy of the path's end less that of the reactants apart.", "eV": {"r²SCAN+rVV10": -0.26, "CCSD(T) on a cluster": -0.24, "HSE06-D3(BJ)": -0.3, "rev-vdW-DF2": -0.2, "RPBE": 0.3, "ωB97M-V": -0.28}, "agreement": "The slab's 4 methods with dispersion agree on the sign, and span 0.10 eV, or 38% of r²SCAN+rVV10's value. RPBE, without dispersion, has the opposite sign to r²SCAN+rVV10.", "zero_point_term_to_add_eV": {"r²SCAN+rVV10": 0.01}}, {"quantity": "desorption energy of what leaves", "definition": "The energy of the products apart less that of the path's end. It includes the surface's relaxation afterwards, and no barrier to it was searched for.", "eV": {"r²SCAN+rVV10": 0.33, "CCSD(T) on a cluster": 0.33, "HSE06-D3(BJ)": 0.35, "rev-vdW-DF2": 0.25, "RPBE": -0.19, "ωB97M-V": 0.33}, "agreement": "The slab's 4 methods with dispersion agree on the sign, and span 0.10 eV, or 30% of r²SCAN+rVV10's value. RPBE, without dispersion, has the opposite sign to r²SCAN+rVV10.", "zero_point_term_to_add_eV": {"r²SCAN+rVV10": -0.02}}], "rate_constants": {"about": "log₁₀ of rates in s⁻¹ over one saddle at one site, by harmonic transition-state theory. Each takes its method's energies, and r²SCAN+rVV10's quantum vibrations of the atoms that the zero-point terms cover, with those under 50 cm⁻¹ raised to that. The spread is that of the methods with dispersion. It isn't the whole error, since tunnelling, other paths, anharmonic motion and the other atoms' entropy are left out. None is given where a barrier is too low for the theory, or from a molecule that the method binds by under 3kT. They haven't been checked against measurements, and aren't rates of growth or etching.", "tables": [{"of": "From the gas over the saddle. It's for a free site and an ideal gas at 1 Torr, and holds while adsorbed molecules mostly desorb again. None is given where they would mostly fill the site.", "rates": [{"celsius": 150, "log10_per_second": {"r²SCAN+rVV10": -18.3, "CCSD(T) on a cluster": -20.2, "HSE06-D3(BJ)": -18.0, "rev-vdW-DF2": -18.1, "RPBE": -27.9, "ωB97M-V": -17.8}, "spread_in_decades": 2.4}, {"celsius": 250, "log10_per_second": {"r²SCAN+rVV10": -14.7, "CCSD(T) on a cluster": -16.3, "HSE06-D3(BJ)": -14.5, "rev-vdW-DF2": -14.5, "RPBE": -22.4, "ωB97M-V": -14.3}, "spread_in_decades": 2.0}, {"celsius": 350, "log10_per_second": {"r²SCAN+rVV10": -12.2, "CCSD(T) on a cluster": -13.5, "HSE06-D3(BJ)": -12.0, "rev-vdW-DF2": -12.1, "RPBE": -18.7, "ωB97M-V": -11.8}, "spread_in_decades": 1.7}]}, {"of": "From the adsorbed complex over the saddle. The molecule can desorb instead, so this doesn't rank gases by how readily they react.", "rates": [{"celsius": 150, "log10_per_second": {"r²SCAN+rVV10": -11.0, "CCSD(T) on a cluster": -13.1, "HSE06-D3(BJ)": -11.3, "rev-vdW-DF2": -10.0, "RPBE": null, "ωB97M-V": -10.8}, "spread_in_decades": 3.1}, {"celsius": 250, "log10_per_second": {"r²SCAN+rVV10": -6.7, "CCSD(T) on a cluster": -8.4, "HSE06-D3(BJ)": -6.9, "rev-vdW-DF2": -5.9, "RPBE": null, "ωB97M-V": -6.5}, "spread_in_decades": 2.5}, {"celsius": 350, "log10_per_second": {"r²SCAN+rVV10": -3.7, "CCSD(T) on a cluster": -5.2, "HSE06-D3(BJ)": -3.9, "rev-vdW-DF2": -3.0, "RPBE": null, "ωB97M-V": -3.6}, "spread_in_decades": 2.2}]}, {"of": "Backwards from the path's end over the saddle. The molecule can desorb instead, so this doesn't rank gases by how readily they react.", "rates": [{"celsius": 150, "log10_per_second": {"r²SCAN+rVV10": -9.6, "CCSD(T) on a cluster": -11.3, "HSE06-D3(BJ)": -9.8, "rev-vdW-DF2": -8.6, "RPBE": null, "ωB97M-V": -9.2}, "spread_in_decades": 2.7}, {"celsius": 250, "log10_per_second": {"r²SCAN+rVV10": -5.5, "CCSD(T) on a cluster": -7.0, "HSE06-D3(BJ)": -5.7, "rev-vdW-DF2": -4.8, "RPBE": null, "ωB97M-V": -5.3}, "spread_in_decades": 2.2}, {"celsius": 350, "log10_per_second": {"r²SCAN+rVV10": -2.8, "CCSD(T) on a cluster": -4.0, "HSE06-D3(BJ)": -2.9, "rev-vdW-DF2": -2.1, "RPBE": null, "ωB97M-V": -2.6}, "spread_in_decades": 1.9}]}]}, "states": {"about": "All of these are r²SCAN+rVV10's, unless a key names another method. An atom's number is its place in the cell, and a bonded neighbour is any atom within about 1.3 times the sum of the covalent radii, which at a saddle can be a mere contact. Energies count from the surface before the step, with any arriving gas far away. An imaginary wavenumber is from DFT's curvature along a direction that the optimiser's model gave, so its size is a lower limit. A slab's gap and edges are those of the whole thin slab at its k-points, surface states and underside included, so they aren't the material's own. Where a molecule has no bound empty level, its LUMO is a state of its box. The dipole is the whole cell's, and is positive where its positive end is on top.", "in_order": [{"state": "the surface before the step", "is": "a minimum", "lengths_Å": {"F102–Si82": 1.57}, "bonded_neighbours_Å": {"Si82": "F102 1.57, O86 1.61, O80 1.61, O58 1.62", "F102": "Si82 1.57"}, "bader_charges_e": {"Si82": 3.37, "F102": -0.86}, "gap_eV": {"r²SCAN+rVV10": 7.07, "HSE06-D3(BJ)": 8.23}, "band_edges_from_the_vacuum_eV": {"r²SCAN+rVV10": {"highest_filled": -9.39, "lowest_empty": -2.32}, "HSE06-D3(BJ)": {"highest_filled": -10.29, "lowest_empty": -2.06}}, "dipole_e_Å": -1.07}, {"state": "the arriving gas", "is": "a molecule of SiC₂H₆Cl₂", "lengths_Å": {"Si105–Cl107": 2.06}, "bonded_neighbours_Å": {"Si105": "C108 1.85, C112 1.85, Cl106 2.06, Cl107 2.06", "Cl107": "Si105 2.06"}, "bader_charges_e": {"Si105": 2.97, "Cl107": -0.79}, "homo_lumo_gap_eV": {"r²SCAN+rVV10": 7.34, "HSE06-D3(BJ)": 7.61}}, {"state": "the adsorbed complex", "is": "a minimum off the path, the lowest that was found with the gas whole, which may lie at another site", "energy_eV": -0.41, "lengths_Å": {"Si105–Cl107": 2.07, "Cl107–Si82": 3.68, "Cl107–Si73": 3.76}, "bonded_neighbours_Å": {"Si73": "F97 1.58, O68 1.61, O71 1.61, O49 1.61", "Si82": "F102 1.57, O86 1.61, O80 1.61, O58 1.62", "Si105": "C112 1.84, C108 1.85, Cl106 2.06, Cl107 2.07", "Cl107": "Si105 2.07"}, "bader_charges_e": {"Si73": 3.37, "Si82": 3.37, "Si105": 2.96, "Cl107": -0.79, "sum over the atoms from the gas": 0.03}, "gap_eV": {"r²SCAN+rVV10": 5.55, "HSE06-D3(BJ)": 6.43}, "dipole_e_Å": -0.99}, {"state": "the path's start", "is": "a minimum", "energy_eV": -0.34, "lengths_Å": {"Cl107–Si82": 3.59, "Si105–F102": 3.94, "Si105–Cl107": 2.07, "F102–Si82": 1.57}}, {"state": "the saddle", "is": "a saddle", "energy_eV": 1.51, "lengths_Å": {"Cl107–Si82": 2.44, "Si105–F102": 1.93, "Si105–Cl107": 2.49, "F102–Si82": 1.71}, "angles_deg": {"Si105–Cl107–Si82": 84, "F102–Si82–Cl107": 75, "Cl107–Si105–F102": 71, "Si82–F102–Si105": 129}, "imaginary_wavenumber_per_cm": 102, "bonded_neighbours_Å": {"Si82": "O80 1.61, O86 1.61, O58 1.66, F102 1.71, Cl107 2.44", "F102": "Si82 1.71, Si105 1.93", "Si105": "C108 1.84, C112 1.85, F102 1.93, Cl106 2.09, Cl107 2.49", "Cl107": "Si82 2.44, Si105 2.49"}, "bader_charges_e": {"Si82": 3.34, "F102": -0.91, "Si105": 2.92, "Cl107": -0.73}, "gap_eV": {"r²SCAN+rVV10": 5.75, "HSE06-D3(BJ)": 6.66}, "dipole_e_Å": -0.56}, {"state": "the path's end", "is": "a minimum", "energy_eV": -0.26, "lengths_Å": {"Cl107–Si82": 2.02, "Si105–F102": 1.6, "Si105–Cl107": 4.19, "F102–Si82": 4.95}, "bonded_neighbours_Å": {"Si82": "O86 1.61, O80 1.61, O58 1.62, Cl107 2.02", "F102": "Si105 1.60", "Si105": "F102 1.60, C108 1.84, C112 1.84, Cl106 2.06", "Cl107": "Si82 2.02"}, "bader_charges_e": {"Si82": 3.3, "F102": -0.88, "Si105": 3.07, "Cl107": -0.78}, "gap_eV": {"r²SCAN+rVV10": 5.75, "HSE06-D3(BJ)": 6.66}, "dipole_e_Å": -0.69}, {"state": "the surface after the step", "is": "a minimum", "lengths_Å": {"Cl107–Si82": 2.01}, "bonded_neighbours_Å": {"Si82": "O86 1.61, O80 1.61, O58 1.62, Cl107 2.01", "Cl107": "Si82 2.01"}, "bader_charges_e": {"Si82": 3.3, "Cl107": -0.77}, "gap_eV": {"r²SCAN+rVV10": 6.83, "HSE06-D3(BJ)": 7.83}, "band_edges_from_the_vacuum_eV": {"r²SCAN+rVV10": {"highest_filled": -9.06, "lowest_empty": -2.23}, "HSE06-D3(BJ)": {"highest_filled": -9.8, "lowest_empty": -1.97}}, "dipole_e_Å": -0.99}, {"state": "the leaving gas", "is": "a molecule of SiC₂H₆ClF", "lengths_Å": {"Si105–F102": 1.6}, "bonded_neighbours_Å": {"F102": "Si105 1.60", "Si105": "F102 1.60, C108 1.84, C112 1.84, Cl106 2.06"}, "bader_charges_e": {"F102": -0.87, "Si105": 3.08}, "homo_lumo_gap_eV": {"r²SCAN+rVV10": 7.41, "HSE06-D3(BJ)": 7.7}}]}, "structures": {"about": "Positions in Å of the reacting groups and the atoms that hold them, with the vacuum along +z. The minima and saddles are r²SCAN+rVV10's. The slab is periodic in its plane, so two bonded atoms may be printed a cell apart.", "the path's start": "O58 3.66 1.52 11.73; O80 2.20 3.57 12.39; Si82 3.51 2.72 12.80; O86 4.82 3.64 12.82; F102 3.32 2.10 14.23; Si105 2.11 4.81 16.82; Cl106 0.96 3.19 16.31; Cl107 3.14 5.42 15.13; C108 3.35 4.28 18.08; H109 4.01 5.11 18.34; H110 2.85 3.93 18.98; H111 3.97 3.47 17.69; C112 1.01 6.20 17.35; H113 1.61 7.08 17.59; H114 0.32 6.45 16.54; H115 0.43 5.91 18.22", "the saddle": "O58 3.66 1.51 11.82; O80 2.22 3.52 12.35; Si82 3.53 2.76 12.91; O86 4.99 3.43 12.77; F102 3.14 1.67 14.17; Si105 2.60 2.05 15.98; Cl106 1.99 0.05 16.03; Cl107 3.33 4.17 14.88; C108 4.13 2.06 17.01; H109 4.36 3.06 17.38; H110 4.01 1.38 17.85; H111 4.98 1.71 16.42; C112 1.03 2.94 16.39; H113 1.25 3.91 16.83; H114 0.45 3.12 15.48; H115 0.44 2.32 17.06", "the path's end": "O58 3.66 1.60 11.69; O80 2.16 3.61 12.39; Si82 3.47 2.76 12.80; O86 4.76 3.73 12.84; F102 0.94 -1.01 14.74; Si105 0.87 -1.07 16.34; Cl106 -0.44 -2.60 16.76; Cl107 3.22 1.95 14.62; C108 2.55 -1.51 16.96; H109 3.28 -0.74 16.67; H110 2.55 -1.59 18.05; H111 2.88 -2.46 16.55; C112 0.18 0.52 16.95; H113 0.84 1.35 16.69; H114 -0.79 0.71 16.50; H115 0.06 0.50 18.03"}, "run_times": ["search for a molecule's low forms with the learned potential OrbMol-v2, 2 runs (11 atoms): 19 s each on 8 vCPUs (AMD EPYC).", "search for the step's paths with the learned potential PET-MAD and D3(BJ) (115 atoms): 4,315 s on 16 vCPUs (AMD EPYC).", "r²SCAN+rVV10 relaxation, with the learned potential PET-MAD choosing the steps, 7 runs (104 to 115 atoms): 36 to 99 s each on 16 vCPUs (AMD EPYC).", "r²SCAN+rVV10 single point, with a search for lower electronic states, 10 runs (104 to 115 atoms): 45 to 93 s each on 16 vCPUs (AMD EPYC).", "r²SCAN+rVV10 relaxation of a molecule in the DFT code, with the learned potential PET-MAD choosing the steps, 3 runs (11 atoms): 19 to 35 s each on 8 vCPUs (AMD EPYC).", "r²SCAN+rVV10 single point of a molecule in the DFT code, with a search for lower electronic states, 5 runs (11 atoms): 28 to 45 s each on 8 vCPUs (AMD EPYC).", "r²SCAN+rVV10 search for saddles and their ends in the DFT code, with the learned potential PET-MAD choosing the steps (115 atoms): 1,099 s on 16 vCPUs (Intel Xeon).", "rev-vdW-DF2 single point of a molecule in the DFT code, with a search for lower electronic states, 4 runs (11 atoms): 21 to 32 s each on 8 vCPUs (AMD EPYC).", "RPBE single point of a molecule in the DFT code, with a search for lower electronic states, 4 runs (11 atoms): 11 to 16 s each on 8 vCPUs (AMD EPYC).", "HSE06-D3(BJ) single point of a molecule in the DFT code, with a search for lower electronic states, 4 runs (11 atoms): 25 to 34 s each on 8 vCPUs (AMD EPYC).", "ωB97M-V single point of a molecule in the DFT code, with a search for lower electronic states, 2 runs (11 atoms): 68 to 112 s each on 8 vCPUs (AMD EPYC).", "rev-vdW-DF2 single point, with a search for lower electronic states, 3 runs (104 atoms): 32 to 58 s each on 16 vCPUs (AMD EPYC).", "RPBE single point, with a search for lower electronic states, 3 runs (104 atoms): 19 to 37 s each on 16 vCPUs (AMD EPYC).", "HSE06-D3(BJ) single point, with a search for lower electronic states, 2 runs (104 atoms): 16 to 18 s each on one H200.", "ωB97M-V single point, with a search for lower electronic states, 2 runs (104 atoms): 29 to 30 s each on one H200.", "rev-vdW-DF2 single points on 4 structures in the DFT code, with a search for lower electronic states (115 atoms): 220 s on 16 vCPUs (AMD EPYC).", "RPBE single points on 4 structures in the DFT code, with a search for lower electronic states (115 atoms): 130 s on 16 vCPUs (Intel Xeon).", "HSE06-D3(BJ) single points on 4 structures in the DFT code, with a search for lower electronic states (115 atoms): 50 s on one H200.", "ωB97M-V single points on 4 structures in the DFT code, with a search for lower electronic states (115 atoms): 115 s on one H200.", "r²SCAN+rVV10 force constants by finite differences in the DFT code, 5 runs (104 to 115 atoms): 197 to 1,772 s each on 16 vCPUs (AMD EPYC, Intel Xeon).", "r²SCAN+rVV10 force constants by finite differences in the DFT code, 2 runs (11 atoms): 260 to 350 s each on 8 vCPUs (AMD EPYC).", "search for bound states with the learned potential PET-MAD and D3(BJ) (115 atoms): 184 s on 16 vCPUs (Intel Xeon).", "HSE06-D3(BJ) single point, with a search for lower electronic states (104 atoms): 127 s on 16 vCPUs (AMD EPYC).", "ωB97M-V single point, with a search for lower electronic states (104 atoms): 360 s on 16 vCPUs (AMD EPYC).", "search for low forms with the learned potential PET-MAD and D3(BJ) (104 atoms): 664 s on 16 vCPUs (AMD EPYC).", "r²SCAN+rVV10 relaxation of a molecule in the DFT code, with the learned potential OrbMol-v2 choosing the steps, 2 runs (11 atoms): 19 to 20 s each on 16 vCPUs (AMD EPYC).", "a run of the DFT code that needed more memory, 2 runs (11 atoms): 52 to 53 s each on 8 vCPUs (AMD EPYC).", "ωB97M-V single point of a molecule in the DFT code, with a search for lower electronic states, 2 runs (11 atoms): 19 to 21 s each on one H200.", "single points of a molecule or a capped cluster in HSE06-D3(BJ), ωB97M-V, r²SCAN+rVV10, in a triple-zeta basis, in the DFT code, 7 runs (8 to 19 atoms): 5 to 21 s each on 8 vCPUs (AMD EPYC, Intel Xeon).", "CCSD(T) of a molecule or a capped cluster in a triple-zeta basis, with MP2 in a quadruple-zeta one, in the DFT code, 4 runs (8 to 11 atoms): 16 to 58 s each on 8 vCPUs (AMD EPYC, Intel Xeon).", "CCSD(T) of a molecule or a capped cluster in a triple-zeta basis, with MP2 in a quadruple-zeta one, in the DFT code, 3 runs (19 atoms): 42 to 53 s each on 32 vCPUs (Intel Xeon)."]}